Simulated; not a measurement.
{"formula": "La5InS8", "space_group": "I-4", "property": "Pockels effect", "method": {"name": "r²SCAN perturbation theory for χ⁽²⁾, the Raman tensors, the Born charges and the vibrations at Γ, in a clamped cell at 0 K and at low optical frequency", "program": "The DFT code, with our own scripts for combining those by Veithen, Gonze and Ghosez's formula", "known_error": "In our tests on three crystals whose gaps in r²SCAN are under 1.5 eV, CdSe's r was 0.9 times the measured one, GaAs's 1.4 times, and CuCl's had the wrong sign."}, "notes": ["r is in Voigt's notation, with x, y and z along a, b and c. Symmetry gives the entries that aren't listed, and all change sign in the inverted crystal.", "Each largest value is over all polarisations of the light and directions of the field. The field's sense, which isn't given, is the one that makes r positive, and its parts' signs follow that.", "A field E changes the refractive index n by −n³rE/2.", "A direction in square brackets is a lattice vector's."], "values": {"largest_r_pm_per_V": 0.89, "largest_n3r_pm_per_V": 21.3, "largest_n3r_over_the_permittivity_along_the_field_pm_per_V": 0.85, "of_the_largest_r": {"light_polarised": "at θ = 60° from z and φ = −44° from x", "field": "at θ = 46° from z and φ = −110° from x", "electrons_part_pm_per_V": 0.72, "ions_part_pm_per_V": 0.17, "clamped_permittivity_along_the_field": 27.9, "vibrations_that_give_most": [{"frequency_cm-1": 110, "part_pm_per_V": -0.34, "kinetic_energy": "60% on S and 39% on La"}, {"frequency_cm-1": 173, "part_pm_per_V": 0.3, "kinetic_energy": "70% on S and 30% on La"}, {"frequency_cm-1": 182, "part_pm_per_V": -0.26, "kinetic_energy": "68% on S and 32% on La"}]}, "of_the_largest_n3r_over_the_permittivity": {"light_polarised": "along [110]", "field": "along c", "refractive_index": 2.885, "r_pm_per_V": 0.84, "electrons_part_pm_per_V": 0.7, "ions_part_pm_per_V": 0.14, "clamped_permittivity_along_the_field": 23.7, "vibrations_that_give_most": [{"frequency_cm-1": 182, "part_pm_per_V": -0.51, "kinetic_energy": "68% on S and 32% on La"}, {"frequency_cm-1": 129, "part_pm_per_V": 0.19, "kinetic_energy": "83% on La and 16% on S"}]}, "r_pm_per_V": {"r63": -0.84, "r51": -0.66, "r41": -0.32, "r13": 0.04}, "electrons_parts_pm_per_V": {"r63": -0.7, "r51": -0.29, "r41": -0.72, "r13": -0.28}, "ions_parts_pm_per_V": {"r63": -0.14, "r51": -0.37, "r41": 0.4, "r13": 0.32}, "refractive_indices_for_light_polarised": {"across c": 2.885, "along c": 2.843}}, "structure": {"cell": {"a": 8.864, "c": 8.732}, "sites": [["La", "2a", 0, 0, 0], ["La", "8g", 0.1342, 0.248, 0.6198], ["In", "2c", 0, 0.5, 0.25], ["S", "8g", 0.0745, 0.3166, 0.9371], ["S", "8g", 0.0768, 0.1645, 0.3015]], "relaxed_in": "r²SCAN", "starting_structure": "a calculated one from the Alexandria database"}, "ground_state": {"method": "r²SCAN", "program": "dft", "energy_above_hull_meV_per_atom": 38, "magnetic_order": "none"}, "notes_on_the_results": {"notes": ["The electrons' response keeps r²SCAN's own gap, which is about 1.2 eV on its k-mesh, though a mesh can miss the band edges. The cell is clamped, as above its acoustic resonances, so the part that a piezoelectric strain adds is left out.", "The product n³r is largest for about the same light and field as r.", "The remaining notes are on the crystal's structure and ground state.", "At its size, the gap in r²SCAN is typically 20 to 40% too narrow, by our tests, and can be under half the real one."]}, "run_times": {"this_property": ["r²SCAN DFPT Raman tensors and χ⁽²⁾ with their ground state (14 atoms, 3×3×3 k-mesh, 5×5×5 k-mesh for the density and further k-points of its own for the field's response): 5.7 min on 16 vCPUs (Intel Xeon).", "r²SCAN DFPT Γ-point phonons, permittivity and Born charges with their ground state (14 atoms, 4×4×4 k-mesh, further k-points of its own for the field's response): 50 s on 16 vCPUs (AMD EPYC).", "Together these used 1.7 vCPU-hours."]}}